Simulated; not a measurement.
{"formula": "WS2", "space_group": "P6_3/mmc", "property": "a dopant's or impurity's charge states, levels and formation energy", "of": {"defect": "interstitial Ar"}, "series": ["Guests between the atoms in WS2 (P6_3/mmc)", "Ar between the atoms in different crystals"], "results": {"r²SCAN+rVV10": {"method": {"name": "r²SCAN+rVV10 supercell at one k-point, searched from several starting structures in PBEsol, corrected for its size, and set against HSE06's band edges, with the energies of the states that are stable or nearly so from a larger supercell of 114 atoms at four k-points", "program": "VASP 6.6.1 for the supercells and the alignment of the band edges, and our DFT code for the host's permittivities, gap in HSE06 and competing phases, with our own scripts for the search, the relaxations and the size correction", "known_error": "As it's run here, against 10 measured levels of interstitials (all in Si or Ge), this method was 0.08 eV off on average, or 7% of the gap (18% at worst), where guessing mid-gap is 27% off. Any that it didn't find in the gap (2) count as at its edge. That passed our mark. The tests of the method as it's run here weren't blind: the calculation, and our rules for which values count, were refined after results on those cases had been seen, though nothing was fitted to them. Formation energies were checked only for 8 interstitial 3d metals in Si, and were 0.43 eV (16%) from measured ones on average, and mostly too low.", "formation_energies": "They are VASP's, all lowered by 0.01 eV, which is our DFT code's difference from it on single points at a charge of 0, each with its own elements. That is because VASP's PAW files here are lighter."}, "values": {"host_band_gap_in_HSE06_eV": 1.58, "stable_charges": [0], "transition_levels": [], "formation_energy_with_fermi_level_at_valence_band_top_eV": {"0": 3.91}, "formation_energy_with_fermi_level_in_mid_gap_eV": 3.91, "growth_for_these_energies": {"favours_the_defect": "most", "chemical_potentials_from_elements_at_0_K_eV": {"Ar": 0.0}, "in_equilibrium_with": ["elemental Ar"]}}, "bader_charges": {"method": "Bader's partition of r²SCAN+rVV10's density in our DFT code, on VASP's structures and spins, in units of e. They are usually much smaller than formal charges.", "by_the_cell's_charge": {"0": {"guest": -0.01, "nearest_neighbours": [{"element": "S", "count": 6, "mean_charge": -0.73, "in_the_perfect_crystal": -0.73}]}}}, "second_code": {"method": "Our DFT code repeated the stable states in r²SCAN+rVV10 as single points on VASP's structures and spins, with its own PAW files and its own energies of the elements. It then searched each for a lower electronic state, with the spin free and the atoms held. The structures, the band edges, any change in a larger supercell and any hydrogen-like estimate are taken from the first calculation, so those aren't checked.", "formation_energy_from_the_elements_in_mid_gap": {"VASP_eV": 3.92, "dft_eV": 3.91, "difference_as_percent": -0.4}, "search_by_charge": {"0": "It found no state more than 0.05 eV lower."}}}, "HSE06": {"method": {"name": "HSE06 supercell at one k-point, with the atoms relaxed from where r²SCAN+rVV10 left them after a search in PBEsol, and corrected for its size, with r²SCAN+rVV10's changes of energy in a larger supercell of 114 atoms at four k-points", "program": "Our DFT code, after the semilocal runs in VASP 6.6.1, with our own scripts for the search, the relaxations and the size correction", "known_error": "As it's run here, against 9 measured levels of interstitials (all in Si or Ge), this method was 0.13 eV off on average, or 12% of the gap (28% at worst), where guessing mid-gap is 26% off. Any that it didn't find in the gap (2) count as at its edge. That missed our pass mark, since it lacked over a fifth of the levels. It gave no value for 1 more. The tests of the method as it's run here weren't blind: the calculation, and our rules for which values count, were refined after results on those cases had been seen, though nothing was fitted to them."}, "values": {"host_band_gap_eV": 1.59, "stable_charges": [0], "transition_levels": []}}, "DD-RSH-CAM": {"method": {"name": "DD-RSH-CAM supercell at one k-point, with the atoms relaxed from where r²SCAN+rVV10 left them after a search in PBEsol, and corrected for its size, with r²SCAN+rVV10's changes of energy in a larger supercell of 114 atoms at four k-points", "program": "Our DFT code, after the semilocal runs in VASP 6.6.1, with our own scripts for the search, the relaxations and the size correction", "known_error": "As it's run here, against 9 measured levels of interstitials (all in Si or Ge), this method was 0.23 eV off on average, or 20% of the gap (54% at worst), and mostly too high, where guessing mid-gap is 26% off. Any that it didn't find in the gap (2) count as at its edge. That missed our pass mark, since it lacked over a fifth of the levels. It gave no value for 1 more. The tests of the method as it's run here weren't blind: the calculation, and our rules for which values count, were refined after results on those cases had been seen, though nothing was fitted to them."}, "values": {"host_band_gap_eV": 1.62, "stable_charges": [0], "transition_levels": []}}}, "agreement": "The functionals r²SCAN+rVV10, HSE06 and DD-RSH-CAM agree that this defect stays neutral, with no donor or acceptor level. These results aren't independent: the hybrids start from r²SCAN+rVV10's structures and spins, or from each other's, and try no other charge, and r²SCAN+rVV10 takes HSE06's band edges.", "formation_energy_from_the_elements_in_mid_gap": {"about": "The guest comes from its element at 0 K, and any atom that it replaces returns to its own, so no compound limits their chemical potentials. The Fermi level is in the middle of HSE06's gap, and each method has its own lowest charge there. The elements have r²SCAN's structures and magnetic orders in each method, but for weak moments and moves worth under 0.05 eV, and any change that r²SCAN found in a larger supercell is added in each. Unless it's noted otherwise, the r²SCAN and rev-vdW-DF2 values are VASP's, shifted by our DFT code's difference from it on single points in r²SCAN. The HSE06 value comes from the same code and supercells as its levels, with no dispersion forces. The rev-vdW-DF2 value comes from single points in VASP on r²SCAN's structures and spins, at each charge within 0.5 eV of the lowest in r²SCAN. HSE06's and rev-vdW-DF2's formation energies haven't been checked against measurements.", "r²SCAN+rVV10": {"program": "VASP, shifted towards our DFT code", "charge": 0, "energy_eV": 3.91}, "HSE06": {"program": "our DFT code", "charge": 0, "energy_eV": 4.16, "by_charge_with_fermi_level_at_valence_band_top_eV": {"0": 4.16}}, "rev-vdW-DF2": {"program": "VASP, shifted towards our DFT code", "charge": 0, "energy_eV": 3.77}, "agreement": {"on_the_sign": "they agree", "spread_eV": 0.39, "spread_as_percent_of_the_mean_size": 10}}, "explaining_quantities": {"about": "These are for the first supercell, and the charges that came out stable, except those whose energy is only an estimate. Each functional relaxes from the last one's structure, and stops once it's predicted to gain under 8 meV more (16 in r²SCAN, after its first step), so distances may be a few hundredths of an Å off its own minimum, or still the last one's. One k-point can split bonds that should be equal, by as much as 6% for a soft centre in a narrow gap, and so a splitting of that size doesn't show a real distortion. A guest's move off its site may be false too. Orbitals are Kohn–Sham ones at the supercell's one k-point, which misses the band edges, and count from that functional's own valence-band top with no correction for the cell's charge, so they aren't transition levels. The nearest atoms needn't all be bonded.", "host_band_edges_on_r²SCAN+rVV10's_structure_with_the_mean_potentials_aligned": {"r²SCAN+rVV10": {"valence_band_top_eV": 0.0, "conduction_band_bottom_eV": 1.15}, "HSE06": {"valence_band_top_eV": -0.25, "conduction_band_bottom_eV": 1.33}}, "host_static_permittivity_in_r²SCAN_principal_values": [5.4, 13.3, 13.3], "r²SCAN+rVV10": {"moments_and_shares": "within VASP's atomic spheres", "by_charge": {"0": {"nearest_atoms_Å": {"S": [2.64, 2.65, 2.65, 2.65, 2.65, 2.65]}, "largest_move_of_a_host_atom_Å": 0.26, "the_cell's_moment_μB": 0, "highest_filled_orbital": {"eV": -0.28, "percent_on_the_guest": 0}, "lowest_empty_orbital": {"eV": 1.49, "percent_on_the_guest": 0}}}}, "HSE06": {"moments_and_shares": "Hirshfeld's and Voronoi's, in our DFT code", "by_charge": {"0": {"nearest_atoms_Å": {"S": [2.65, 2.65, 2.66, 2.66, 2.66, 2.66]}, "largest_move_of_a_host_atom_Å": 0.27, "the_cell's_moment_μB": 0, "highest_filled_orbital": {"eV": -0.32, "percent_on_the_guest": 0}, "lowest_empty_orbital": {"eV": 1.95, "percent_on_the_guest": 0}}}}, "DD-RSH-CAM": {"moments_and_shares": "Hirshfeld's and Voronoi's, in our DFT code", "by_charge": {"0": {"nearest_atoms_Å": {"S": [2.65, 2.65, 2.66, 2.66, 2.66, 2.66]}, "largest_move_of_a_host_atom_Å": 0.27, "the_cell's_moment_μB": 0, "highest_filled_orbital": {"eV": -0.3, "percent_on_the_guest": 0}, "lowest_empty_orbital": {"eV": 1.99, "percent_on_the_guest": 0}}}}}, "structure": {"host": {"relaxed_in": "r²SCAN+rVV10", "relaxed_by": "our DFT code", "cell": {"a": 3.17, "c": 12.494}, "sites": [["W", "2c", "1/3", "2/3", 0.25], ["S", "4f", "1/3", "2/3", 0.6249]], "starting_structure": "a measured one from the Crystallography Open Database"}, "defect_in_r²SCAN+rVV10": {"supercell_vectors_Å": [[9.511, 0.0, 0.0], [4.756, 8.237, 0.0], [0.0, 0.0, 12.494]], "the_16_nearest_atoms_from_the_guest_by_charge_Å": {"0": [["S", 0.0, 1.93, -1.81], ["S", 0.0, -1.93, 1.81], ["S", -1.68, 0.97, 1.81], ["S", 1.67, -0.97, -1.81], ["S", 1.68, 0.97, 1.8], ["S", -1.68, -0.98, -1.8], ["W", 0.0, 1.84, 3.28], ["W", 1.59, -0.92, 3.28], ["W", -1.59, 0.91, -3.28], ["W", 0.0, -1.84, -3.28], ["W", 1.6, 0.92, -3.29], ["W", -1.6, -0.92, 3.29], ["S", 3.16, 1.82, -1.69], ["S", 3.16, -1.82, 1.69], ["S", -3.16, -1.82, 1.69], ["S", -3.16, 1.82, -1.69]]}}}, "notes": {"on all the methods": ["Charges from +2 to −2 were calculated, in a supercell of 54 atoms whose images lie 9.5 Å apart. There, at one mean-value k-point, away from Γ, VASP relaxed 18 defect structures with PBEsol, and then, with r²SCAN+rVV10, the best at each charge that the defect held. A relaxation stops, often at its first step in the second functional, once it is predicted to gain under 4 meV more in the first or 8 meV in the second (16 after its first step), and that gain is counted. One that runs out of steps may have up to 50 meV left. The size correction (after Kumagai and Oba) uses a static permittivity of 5.4 to 13.3 by axis. That correction takes the crystal as uniform, and served for the search's comparisons of sites, structures and spins in PBEsol and r²SCAN+rVV10, and for relaxation energies. For the formation energies and levels it was then replaced, in each functional and supercell, by a like correction for a Gaussian charge in a stack of dielectric slabs, one for each layer, with 0.8 Å of vacuum between them and the same overall permittivities. That includes a dipole across the nearest gap between layers, whose size was matched to the far atoms' potentials. None of the tests against measurements used the slabs. Of the structures in PBEsol, 4 began from random places, at a charge of 0. Where PBEsol left other forms near the best there, the lowest few were relaxed in r²SCAN+rVV10 too. Last, one in PBEsol began from the best structure of a nearby charge. That stage found no clearly lower state that is counted.", "At a charge of +2 at least one starting structure didn't settle, or moved atoms too far out for this cell, and is left out. Each layer's mean position in its plane was held, since in a supercell one defect can make whole layers slide, as it couldn't in a large crystal.", "Only its likeliest places and some random ones were calculated, so a lower one may have been missed.", "A guest that takes a host atom's site, and leaves that atom between the others, can count as this defect too, but the search often misses such forms. The values aren't compared with those of the two as separate defects, which may cost less.", "Only the nearest neighbours are listed, so longer bonds may be left out.", "Every value leaves out spin–orbit coupling, which in r²SCAN+rVV10 narrows the host's gap by 0.05 eV (4%).", "The host was relaxed with its symmetry kept. On a coarser k-mesh that both codes took, VASP's gap with the supercell's PAW files differs from our DFT code's in HSE06 by +0.033 eV (+2.1%), and in DD-RSH-CAM by +0.042 eV (+2.6%). The conduction-band bottom is set by our DFT code's gap, so depths below it from VASP's cells would change by as much against VASP's own.", "DD-RSH-CAM's share of exact exchange comes from the electronic permittivity in r²SCAN, and wasn't made self-consistent. Fitted to the screening in the random-phase approximation on r²SCAN's bands, its inverse range is 1.40 Å⁻¹.", "The search can still miss a lower structure. In 91 settled defects of a random sample, twelve further random starting structures at each charge that they held lowered the least energy at some Fermi level by over 0.1 eV in 11, in r²SCAN's first supercell. The median of those falls was 0.4 eV (17% of the gap), and the largest 1.9 eV. Counting unstable charges too, 27 of 424 states fell by over 0.1 eV. This record's values include no such further random structures.", "To scale any error here, 0.1 eV is 6.3% of this crystal's gap in HSE06. The tests and other runs of ours that the methods' notes cite mostly used earlier builds of the programs."], "on r²SCAN+rVV10": ["Aligned by the mean electrostatic potential, HSE06's valence-band top lies 0.25 eV below r²SCAN+rVV10's, and its conduction-band bottom 0.19 eV above r²SCAN+rVV10's, whose gap is 1.15 eV with the supercell's settings. Unless it is said below, a deep level stays put while those edges move, so its depth changes by that edge's shift.", "With r²SCAN+rVV10, VASP also relaxed the states that are stable or nearly so in a larger supercell, of 114 atoms whose images lie 13.8 Å apart, and corrected them likewise. That changed their energies by +0.18 eV at 0. In that cell they and the perfect crystal were last relaxed with four k-points in place of one, which by itself changed their energies by up to 0.01 eV. The results include those changes, while the structures are the first cell's. Any other charge takes the change of the nearest one that was repeated. Counting from the valence-band top, the first cell alone gave no level in the gap. A still larger cell might move the formation energy by up to as much again, either way.", "The defect is neutral at every Fermi level, with no level in the gap.", "At a charge of 0, it has 6 S at 2.65 Å.", "With the Fermi level at the valence-band top, the formation energy is 14.12 eV at a charge of +2. By these runs that charge is never stable, and in a larger cell the defect may not keep it.", "The supercell's shape and volume were held, and the strain around this Ar reaches its images, so the formation energies may be too high or too low.", "The chemical potentials rest on energies at 0 K in r²SCAN+rVV10, by our DFT code, of the elements, the host and any competing phases, each relaxed within its symmetry and searched for lower magnetic states in small cells. Those phases were picked from lists of known and predicted crystals by earlier calculations and learned potentials' estimates, so one may have been missed. Unmeasured cells that seem to be only the host with a little of the guest weren't counted."], "on HSE06": ["Our DFT code then relaxed the perfect cell and two of the defect's structures in HSE06, on the same lattice but without dispersion forces. The perfect cell's atoms moved by up to 0.01 Å, which gained 0.04 eV, and the defect's structures were given the same moves beforehand. The valence-band top and the gap of 1.59 eV are HSE06's by our DFT code for the crystal's own cell, whose atoms were relaxed likewise, but on a k-mesh and with its symmetry kept. That widened the gap by 0.01 eV.", "At each structure's end our DFT code searched for a lower electronic state, with the net spin free. The atoms were held in that search, so it can miss a state that is lower only once they have moved. For the states that count it found none more than 0.03 eV lower.", "With r²SCAN+rVV10, VASP also relaxed the states that are stable or nearly so in a larger supercell, of 114 atoms whose images lie 13.8 Å apart, and corrected them likewise. That changed their energies by +0.18 eV at 0. In that cell they and the perfect crystal were last relaxed with four k-points in place of one, which by itself changed their energies by up to 0.01 eV. HSE06 wasn't run in that cell, and its energies at those charges are given the same changes. Any other charge takes the change of the nearest one that was repeated.", "The defect is neutral at every Fermi level, with no level found in the gap. No positive state was found to be stable in the gap. No negative state was found to be stable in the gap.", "Counting from the valence-band top, the study from r²SCAN+rVV10's energies, in HSE06's gap of 1.58 eV on r²SCAN's structure, has no level in the gap.", "At a charge of 0, it has 6 S at 2.66 Å.", "The defect's own relaxation in HSE06 gained 0.02 eV at +2 and 0.03 eV at 0."], "on DD-RSH-CAM": ["Our DFT code then relaxed the perfect cell and two of the defect's structures in DD-RSH-CAM, on the same lattice but without dispersion forces. The perfect cell's atoms moved by up to 0.01 Å, which gained 0.03 eV, and the defect's structures were given the same moves beforehand. The valence-band top and the gap of 1.62 eV are DD-RSH-CAM's by our DFT code for the crystal's own cell, whose atoms were relaxed likewise, but on a k-mesh and with its symmetry kept. That widened the gap by 0.01 eV. DD-RSH-CAM's share of exact exchange falls from 100% at short range to 9% at long range, which is the inverse of the crystal's electronic permittivity, and is half way between at 0.3 Å. Where a band edge is made of d levels whose shell isn't full, DD-RSH-CAM's gap can be far too wide: by 1 to 3 eV in the monoxides from MnO to NiO (Liu et al., 2020, J. Phys.: Condens. Matter 32, 015502). In our tests it is 0.7 eV too wide in TiO₂, whose shell is empty, and in LiCoO₂, whose cobalt has no moment, it is 6.5 eV where HSE06 gives 4.2.", "At each structure's end our DFT code searched for a lower electronic state, with the net spin free. The atoms were held in that search, so it can miss a state that is lower only once they have moved. For the states that count it found none more than 0.03 eV lower.", "With r²SCAN+rVV10, VASP also relaxed the states that are stable or nearly so in a larger supercell, of 114 atoms whose images lie 13.8 Å apart, and corrected them likewise. That changed their energies by +0.18 eV at 0. In that cell they and the perfect crystal were last relaxed with four k-points in place of one, which by itself changed their energies by up to 0.01 eV. DD-RSH-CAM wasn't run in that cell, and its energies at those charges are given the same changes. Any other charge takes the change of the nearest one that was repeated.", "The defect is neutral at every Fermi level, with no level found in the gap. No positive state was found to be stable in the gap. No negative state was found to be stable in the gap.", "Counting from the valence-band top, the study from r²SCAN+rVV10's energies, in HSE06's gap of 1.6 eV, has no level in the gap.", "At a charge of 0, it has 6 S at 2.66 Å.", "The defect's own relaxation in DD-RSH-CAM gained 0.02 eV at +2 and 0.03 eV at 0."]}, "run_times": ["HSE06 single point, with a search for lower states, in our DFT code (54 atoms): 169 s on 8 vCPUs (AMD EPYC).", "HSE06 relaxation, with a search for lower states, in our DFT code (54 atoms): 97 s on 8 vCPUs (AMD EPYC).", "HSE06 band edges of the host in our DFT code (6 atoms): 5 s on 16 vCPUs (AMD EPYC).", "HSE06 relaxation of the host's own cell in our DFT code (6 atoms): 15 s on 8 vCPUs (AMD EPYC).", "HSE06 band edges of the host in our DFT code (6 atoms): 19 s on 8 vCPUs (AMD EPYC).", "HSE06 relaxation, with a search for lower states, in our DFT code, 2 runs (55 atoms): 13 to 16 s each on one H200.", "DD-RSH-CAM single point, with a search for lower states, in our DFT code (54 atoms): 373 s on 8 vCPUs (AMD EPYC).", "DD-RSH-CAM relaxation, with a search for lower states, in our DFT code (54 atoms): 121 s on 8 vCPUs (AMD EPYC).", "DD-RSH-CAM band edges of the host in our DFT code (6 atoms): 8 s on 16 vCPUs (AMD EPYC).", "DD-RSH-CAM relaxation of the host's own cell in our DFT code (6 atoms): 13 s on 8 vCPUs (AMD EPYC).", "DD-RSH-CAM band edges of the host in our DFT code (6 atoms): 12 s on 8 vCPUs (AMD EPYC).", "DD-RSH-CAM relaxation, with a search for lower states, in our DFT code, 2 runs (55 atoms): 26 to 39 s each on one H200.", "HSE06 single point of a reference in our DFT code (1 atoms): 5 s on 8 vCPUs (AMD EPYC).", "r²SCAN+rVV10 single point, with a search for lower states, in our DFT code, 2 runs (54 to 55 atoms): 24 to 53 s each on 8 vCPUs (AMD EPYC, Intel Xeon).", "r²SCAN+rVV10 single point of a reference in our DFT code (1 atoms): 7 s on 8 vCPUs (Intel Xeon)."]}